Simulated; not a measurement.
{"material": "amorphous Al₀.₆Si₀.₄O₀.₃₈N₀.₈₈ on GaSb", "family": "amorphous insulators on silicon, germanium and other cubic channels", "design": {"channel": "GaSb", "host": "Al", "guest": "Si", "share": 0.4, "nitrogen": 0.7}, "what": "one periodic stack of amorphous Al₀.₆Si₀.₄O₀.₃₈N₀.₈₈ and GaSb(001), with two interfaces", "formula": "Al54Ga48N86O36Sb40Si36", "method": "A stack is periodic, with two abrupt interfaces on GaSb(001), and has no native oxide, interlayer, hydrogen or fixed charge. Both of the channel's faces end in Ga. The insulator has just enough extra anions to take the electrons of the faces' cut bonds. The insulator was melted and quenched between the faces by the learned potential PET-MAD, with every mass set to 25 u, under restraints that keep the channel whole, its back bonds free of anions, the anions apart and the film unpolarised. Then r²SCAN relaxed it for up to about eight steps at one k-point, with the channel's inner planes held, and lined up the two sides by the potentials at their atoms. The insulator's edges are medians over 6 cells of the glass alone, which PET-MAD quenched and r²SCAN relaxed. They are from PBE0 with 1/ε∞ of exact exchange, in one snapshot of PET-MAD's zero-point and 300 K vibrations. The channel's edges are HSE06's at r²SCAN's lattice, with the valence edge raised as spin–orbit coupling raises r²SCAN's. The code is our DFT code, but for the channel's lattice and spin–orbit shift and the glass's ε∞, which are VASP's.", "check_against_measurements": {"summary": "This method failed its check, against internal photoemission from one group on 12 channels and photoemission from seven groups on silicon. Between channels, a change in the insulator's conduction edge over the channel's valence edge was 0.68 eV off (root mean square), where 0.5 was allowed and predicting no change gives 0.70. A change of insulator was 0.69 eV off for electrons, against 0.64, and 0.87 for holes, against 0.92. Without silica, both were about twice as far off as predicting no change. Against internal photoemission, the conduction edges of insulators other than silica lay 0.5 eV too low on silicon, on average, and 0.5 eV too high on germanium. Barriers for holes were 0.7 eV too high on average, and Al₂O₃'s and HfO₂'s on silicon 0.9 to 2.3 eV too high. Nine of the alloy channels weren't compared, SiGe among them. The channel's gap, which the barrier for electrons subtracts, is unchecked, as are the density, the permittivity and the bonds.", "properties": {}}, "caveats": ["The potential feels no long-range field, and it sets where the ions near the interface end up, and so the interface's dipole. Melting eight pairs again in r²SCAN moved their mean barriers by up to 0.7 eV, and the standard errors leave that out.", "A stack has a gap if r²SCAN gives it over 0.3 eV at its one k-point. The others are averaged in, and the mean is unsound if they are the majority.", "By our own rule, a cell is partly crystallised if its cations' strongest Bragg peak is over half a perfect crystal's. Glassy ones have 0.15 to 0.4 of it, and some lie between.", "The hybrid's gaps of these glasses can miss those of real films by about 2 eV either way. Silica's is 9.9 eV against a measured 8.9 (Afanas'ev and Stesmans, 2000)."], "this_stack": {"electron_barrier_ev": 1.92, "hole_barrier_ev": 2.532, "r2scan_gap_at_one_k_point_ev": 1.009}, "mean_of_all_stacks": {"electron_barrier_ev": 2.067, "hole_barrier_ev": 2.385, "percent_with_a_gap": 70.0}, "partly_crystallised": false, "strongest_bragg_peak_of_the_cations": 0.138, "mean_atom_of_the_channel_faces": {"bonds_to_insulator_anions": 1.812, "bonds_to_insulator_cations": 0.5, "bonds_along_the_face": 0.0, "share_with_under_four_bonds": 0.188}, "largest_force_left_ev_angstrom": 0.054, "quench_ps": 13.8, "structure_from_learned_potential": {"lattice_angstrom": [[12.272, 0.0, 0.0], [0.0, 12.272, 0.0], [0.0, 0.0, 34.563]], "sites_fractional": [["Ga", 0.0138, 0.0167, 0.4417], ["Ga", 0.2163, 0.2207, 0.4269], ["Ga", 0.0087, 0.4967, 0.4457], ["Ga", 0.1862, 0.7238, 0.4451], ["Ga", 0.5528, 0.0522, 0.4425], ["Ga", 0.7341, 0.2555, 0.4498], ["Ga", 0.5159, 0.5287, 0.4474], ["Ga", 0.7368, 0.7332, 0.4381], ["Sb", 0.1231, 0.3837, 0.3944], ["Sb", 0.3838, 0.1185, 0.3998], ["Sb", 0.1164, 0.8757, 0.3968], ["Sb", 0.3601, 0.631, 0.4062], ["Sb", 0.6205, 0.3827, 0.4019], ["Sb", 0.8718, 0.1378, 0.4035], ["Sb", 0.6306, 0.8881, 0.4004], ["Sb", 0.876, 0.615, 0.3983], ["Ga", 0.9964, 0.2499, 0.3549], ["Ga", 0.2495, 0.9947, 0.3546], ["Ga", 0.995, 0.7469, 0.3544], ["Ga", 0.2578, 0.5062, 0.3552], ["Ga", 0.5013, 0.2539, 0.3556], ["Ga", 0.7576, 0.0094, 0.3557], ["Ga", 0.4945, 0.7509, 0.359], ["Ga", 0.747, 0.4986, 0.3545], ["Sb", 0.125, 0.125, 0.3107], ["Sb", 0.375, 0.375, 0.3107], ["Sb", 0.125, 0.625, 0.3107], ["Sb", 0.375, 0.875, 0.3107], ["Sb", 0.625, 0.125, 0.3107], ["Sb", 0.875, 0.375, 0.3107], ["Sb", 0.625, 0.625, 0.3107], ["Sb", 0.875, 0.875, 0.3107], ["Ga", 0.0, 0.0, 0.2663], ["Ga", 0.25, 0.25, 0.2663], ["Ga", 0.0, 0.5, 0.2663], ["Ga", 0.25, 0.75, 0.2663], ["Ga", 0.5, 0.0, 0.2663], ["Ga", 0.75, 0.25, 0.2663], ["Ga", 0.5, 0.5, 0.2663], ["Ga", 0.75, 0.75, 0.2663], ["Sb", 0.125, 0.375, 0.2219], ["Sb", 0.375, 0.125, 0.2219], ["Sb", 0.125, 0.875, 0.2219], ["Sb", 0.375, 0.625, 0.2219], ["Sb", 0.625, 0.375, 0.2219], ["Sb", 0.875, 0.125, 0.2219], ["Sb", 0.625, 0.875, 0.2219], ["Sb", 0.875, 0.625, 0.2219], ["Ga", 0.0, 0.25, 0.1775], ["Ga", 0.25, 0.0, 0.1775], ["Ga", 0.0, 0.75, 0.1775], ["Ga", 0.25, 0.5, 0.1775], ["Ga", 0.5, 0.25, 0.1775], ["Ga", 0.75, 0.0, 0.1775], ["Ga", 0.5, 0.75, 0.1775], ["Ga", 0.75, 0.5, 0.1775], ["Sb", 0.125, 0.125, 0.1331], ["Sb", 0.375, 0.375, 0.1331], ["Sb", 0.125, 0.625, 0.1331], ["Sb", 0.375, 0.875, 0.1331], ["Sb", 0.625, 0.125, 0.1331], ["Sb", 0.875, 0.375, 0.1331], ["Sb", 0.625, 0.625, 0.1331], ["Sb", 0.875, 0.875, 0.1331], ["Ga", 0.0013, 0.9979, 0.0849], ["Ga", 0.2611, 0.2463, 0.0874], ["Ga", 0.9985, 0.5022, 0.0896], ["Ga", 0.2512, 0.7512, 0.0871], ["Ga", 0.5067, 0.9961, 0.0891], ["Ga", 0.7613, 0.2461, 0.0862], ["Ga", 0.5046, 0.497, 0.0901], ["Ga", 0.7573, 0.7473, 0.0859], ["Sb", 0.1366, 0.3865, 0.047], ["Sb", 0.4114, 0.141, 0.0444], ["Sb", 0.1413, 0.8811, 0.0387], ["Sb", 0.3852, 0.6237, 0.0458], ["Sb", 0.6475, 0.3949, 0.0469], ["Sb", 0.9032, 0.1431, 0.0394], ["Sb", 0.6396, 0.8885, 0.0421], ["Sb", 0.9016, 0.6305, 0.0397], ["Ga", 0.0775, 0.2628, 0.9903], ["Ga", 0.2711, 0.0356, 0.0031], ["Ga", 0.0641, 0.7221, 0.991], ["Ga", 0.2524, 0.5094, 0.9993], ["Ga", 0.5527, 0.2692, 0.9968], ["Ga", 0.7549, 0.0463, 0.9966], ["Ga", 0.5211, 0.7423, 0.005], ["Ga", 0.7966, 0.4824, 0.9965], ["N", 0.6539, 0.6753, 0.7826], ["Si", 0.2925, 0.783, 0.6065], ["Al", 0.4916, 0.6574, 0.714], ["Si", 0.9729, 0.3523, 0.7696], ["Al", 0.9777, 0.1567, 0.5726], ["Al", 0.3394, 0.7968, 0.7872], ["Al", 0.338, 0.0558, 0.5562], ["N", 0.0547, 0.1922, 0.7035], ["Al", 0.9213, 0.7746, 0.6701], ["Si", 0.1025, 0.1766, 0.656], ["Si", 0.2263, 0.1248, 0.9395], ["N", 0.1827, 0.4023, 0.5885], ["Al", 0.5148, 0.2998, 0.6637], ["Al", 0.8109, 0.2757, 0.8756], ["Si", 0.7656, 0.2597, 0.9486], ["Si", 0.9184, 0.1818, 0.718], ["Al", 0.4649, 0.2664, 0.5686], ["Si", 0.8434, 0.6769, 0.5136], ["Si", 0.1423, 0.8272, 0.8357], ["N", 0.1489, 0.974, 0.8369], ["N", 0.8823, 0.6135, 0.7883], ["Si", 0.2082, 0.8676, 0.5314], ["N", 0.8298, 0.2366, 0.6854], ["Al", 0.8598, 0.4095, 0.5166], ["N", 0.9948, 0.7148, 0.9432], ["Si", 0.4521, 0.9577, 0.61], ["Al", 0.1354, 0.7483, 0.7214], ["Al", 0.5924, 0.1122, 0.6607], ["N", 0.0872, 0.6139, 0.4642], ["O", 0.3485, 0.5341, 0.5488], ["Si", 0.5323, 0.6045, 0.7829], ["O", 0.7644, 0.4397, 0.6717], ["Al", 0.8011, 0.0003, 0.6808], ["N", 0.519, 0.5482, 0.8265], ["Al", 0.2138, 0.2748, 0.5545], ["N", 0.9649, 0.0062, 0.5746], ["O", 0.9352, 0.9626, 0.8838], ["Al", 0.861, 0.9077, 0.8429], ["N", 0.3396, 0.9393, 0.8771], ["N", 0.7526, 0.755, 0.9253], ["Al", 0.8346, 0.1495, 0.798], ["N", 0.7708, 0.7956, 0.8279], ["N", 0.5876, 0.7353, 0.6812], ["N", 0.8982, 0.0335, 0.7185], ["N", 0.4238, 0.3146, 0.6194], ["Al", 0.0532, 0.3391, 0.5132], ["Al", 0.2545, 0.965, 0.7487], ["Si", 0.6509, 0.8423, 0.8496], ["O", 0.2951, 0.2315, 0.9179], ["N", 0.5416, 0.6023, 0.5934], ["N", 0.9, 0.2359, 0.7621], ["Si", 0.2182, 0.4937, 0.5506], ["Si", 0.6297, 0.0214, 0.7405], ["O", 0.681, 0.189, 0.9762], ["N", 0.5009, 0.3484, 0.9554], ["O", 0.1963, 0.6438, 0.9765], ["Al", 0.0661, 0.9247, 0.6094], ["O", 0.0534, 0.6576, 0.7463], ["N", 0.5638, 0.887, 0.8114], ["O", 0.309, 0.5184, 0.8357], ["O", 0.8328, 0.2203, 0.5861], ["Al", 0.6636, 0.0806, 0.8342], ["Al", 0.7501, 0.4773, 0.8959], ["N", 0.267, 0.7655, 0.832], ["Al", 0.8206, 0.9683, 0.7619], ["Si", 0.2857, 0.0162, 0.8384], ["N", 0.7128, 0.9621, 0.869], ["N", 0.1158, 0.0216, 0.7522], ["Si", 0.2841, 0.6046, 0.6615], ["Al", 0.0159, 0.6773, 0.7954], ["N", 0.8965, 0.6276, 0.6842], ["Al", 0.8507, 0.9485, 0.6024], ["N", 0.3012, 0.8091, 0.5598], ["Al", 0.2689, 0.6155, 0.9319], ["Al", 0.1502, 0.1758, 0.7472], ["Al", 0.0817, 0.9694, 0.8882], ["N", 0.5513, 0.5352, 0.5075], ["Al", 0.4427, 0.8309, 0.5526], ["Si", 0.2903, 0.8071, 0.8794], ["O", 0.1326, 0.1311, 0.4555], ["Si", 0.6793, 0.8246, 0.6952], ["N", 0.4503, 0.3505, 0.8812], ["Al", 0.1547, 0.4244, 0.9138], ["Al", 0.0422, 0.9915, 0.7049], ["O", 0.2733, 0.4765, 0.6621], ["N", 0.3393, 0.2025, 0.5549], ["O", 0.5232, 0.0937, 0.8243], ["O", 0.4142, 0.6342, 0.6707], ["Al", 0.3629, 0.2193, 0.7922], ["N", 0.3382, 0.0342, 0.6151], ["O", 0.2091, 0.6743, 0.6887], ["Al", 0.8693, 0.1975, 0.6363], ["N", 0.6726, 0.8729, 0.7423], ["N", 0.9396, 0.6481, 0.8778], ["N", 0.5397, 0.6857, 0.9565], ["N", 0.7291, 0.3223, 0.5036], ["Si", 0.1856, 0.5277, 0.8489], ["Al", 0.6783, 0.8884, 0.9274], ["Si", 0.0856, 0.6772, 0.5086], ["N", 0.479, 0.9734, 0.5591], ["O", 0.1027, 0.5921, 0.8213], ["N", 0.4327, 0.8198, 0.617], ["O", 0.9498, 0.844, 0.6239], ["O", 0.8224, 0.5491, 0.5204], ["N", 0.6628, 0.0305, 0.6939], ["Si", 0.7164, 0.3188, 0.683], ["Al", 0.3698, 0.3521, 0.9325], ["Al", 0.1226, 0.0808, 0.5052], ["N", 0.9038, 0.0048, 0.8034], ["N", 0.6016, 0.5206, 0.9036], ["N", 0.7604, 0.188, 0.8399], ["N", 0.2784, 0.4634, 0.9449], ["N", 0.1883, 0.162, 0.9849], ["N", 0.4426, 0.3407, 0.7906], ["N", 0.4961, 0.0402, 0.7489], ["N", 0.0063, 0.9906, 0.493], ["Al", 0.3964, 0.2027, 0.8779], ["O", 0.943, 0.4681, 0.6285], ["N", 0.8606, 0.1863, 0.918], ["Al", 0.355, 0.1754, 0.6356], ["O", 0.733, 0.9437, 0.5744], ["N", 0.0545, 0.3337, 0.9381], ["O", 0.9643, 0.3825, 0.5532], ["Al", 0.2456, 0.9795, 0.6552], ["O", 0.2763, 0.6552, 0.6172], ["O", 0.5223, 0.3156, 0.5218], ["Si", 0.6575, 0.5312, 0.5989], ["Si", 0.0591, 0.6878, 0.8999], ["N", 0.7403, 0.5709, 0.8486], ["N", 0.9651, 0.4062, 0.8135], ["Al", 0.0162, 0.2039, 0.9077], ["Si", 0.603, 0.5965, 0.8612], ["N", 0.8426, 0.3504, 0.9736], ["Al", 0.6039, 0.6795, 0.4965], ["Si", 0.4923, 0.7595, 0.9173], ["N", 0.5208, 0.8945, 0.9258], ["Al", 0.9063, 0.52, 0.8435], ["O", 0.5977, 0.6596, 0.4451], ["N", 0.8804, 0.412, 0.8833], ["Si", 0.47, 0.5954, 0.5457], ["N", 0.3165, 0.9876, 0.7005], ["N", 0.5958, 0.3347, 0.7079], ["N", 0.508, 0.5343, 0.7424], ["N", 0.1137, 0.0918, 0.9136], ["Si", 0.5939, 0.7982, 0.7749], ["N", 0.101, 0.0298, 0.6531], ["N", 0.345, 0.9557, 0.7953], ["N", 0.3564, 0.7251, 0.9108], ["O", 0.9664, 0.4374, 0.7344], ["O", 0.1014, 0.2825, 0.7837], ["Si", 0.0624, 0.3244, 0.8335], ["Al", 0.2734, 0.3676, 0.631], ["Al", 0.9832, 0.9011, 0.5328], ["Al", 0.8229, 0.0398, 0.907], ["O", 0.035, 0.8393, 0.6993], ["O", 0.2021, 0.857, 0.6299], ["N", 0.3183, 0.0214, 0.9498], ["N", 0.4661, 0.7373, 0.7627], ["O", 0.7576, 0.5859, 0.621], ["Al", 0.023, 0.3808, 0.6016], ["N", 0.6113, 0.175, 0.5613], ["N", 0.031, 0.8191, 0.8081], ["Al", 0.9227, 0.4101, 0.9344], ["N", 0.494, 0.7218, 0.5267], ["N", 0.9599, 0.7397, 0.5215], ["Si", 0.7703, 0.6631, 0.8109], ["Al", 0.626, 0.4206, 0.525], ["N", 0.6522, 0.2486, 0.6419], ["N", 0.0869, 0.2037, 0.536], ["N", 0.0125, 0.2302, 0.6209], ["Al", 0.0464, 0.9702, 0.7958], ["Si", 0.8496, 0.53, 0.6534], ["N", 0.7392, 0.7413, 0.4941], ["N", 0.9571, 0.3858, 0.4771], ["N", 0.1508, 0.3951, 0.861], ["N", 0.3036, 0.1661, 0.7469], ["Si", 0.5627, 0.3807, 0.9126], ["Si", 0.6235, 0.2219, 0.5144], ["Al", 0.9351, 0.5777, 0.7345], ["N", 0.7941, 0.8532, 0.6731], ["Si", 0.8689, 0.6806, 0.9225], ["N", 0.2252, 0.2333, 0.6474], ["Si", 0.3929, 0.0951, 0.7171], ["N", 0.1349, 0.8119, 0.887], ["N", 0.6276, 0.1482, 0.4733], ["N", 0.5758, 0.7351, 0.8739], ["Si", 0.4802, 0.9962, 0.7969], ["N", 0.3146, 0.1521, 0.8366], ["Al", 0.6682, 0.6358, 0.938], ["O", 0.2334, 0.8163, 0.7513], ["O", 0.8349, 0.0563, 0.6365], ["O", 0.0115, 0.2216, 0.8566], ["N", 0.6712, 0.4142, 0.5759], ["O", 0.194, 0.3933, 0.5173], ["N", 0.4549, 0.1607, 0.6774], ["Al", 0.5181, 0.3897, 0.7491], ["Al", 0.5087, 0.7012, 0.637], ["N", 0.1581, 0.5848, 0.8964], ["Al", 0.6204, 0.0255, 0.5725], ["N", 0.8081, 0.5543, 0.9414], ["N", 0.1743, 0.7795, 0.4959], ["Al", 0.4245, 0.4324, 0.8336], ["O", 0.1013, 0.8618, 0.5614], ["O", 0.5669, 0.0168, 0.6229], ["N", 0.7654, 0.9843, 0.9498], ["N", 0.2402, 0.9998, 0.5223], ["N", 0.7132, 0.0654, 0.776], ["Al", 0.6989, 0.2702, 0.5915], ["O", 0.1331, 0.5923, 0.5428], ["O", 0.4735, 0.1037, 0.9014], ["N", 0.6932, 0.3269, 0.9102], ["Si", 0.42, 0.991, 0.9167]]}, "structure_after_r2scan": {"lattice_angstrom": [[12.272, 0.0, 0.0], [0.0, 12.272, 0.0], [0.0, 0.0, 34.563]], "sites_fractional": [["Ga", 0.0041, 0.0062, 0.4418], ["Ga", 0.2097, 0.2124, 0.4291], ["Ga", 0.9987, 0.4838, 0.4459], ["Ga", 0.1753, 0.7124, 0.4463], ["Ga", 0.545, 0.0428, 0.4414], ["Ga", 0.7265, 0.2436, 0.4509], ["Ga", 0.5061, 0.52, 0.4465], ["Ga", 0.7253, 0.7262, 0.4401], ["Sb", 0.1202, 0.377, 0.3954], ["Sb", 0.3787, 0.1165, 0.3998], ["Sb", 0.1138, 0.8691, 0.3979], ["Sb", 0.3521, 0.6262, 0.4069], ["Sb", 0.6189, 0.3767, 0.4031], ["Sb", 0.8677, 0.1336, 0.4042], ["Sb", 0.6273, 0.8815, 0.4003], ["Sb", 0.8696, 0.6122, 0.4005], ["Ga", 0.9935, 0.2463, 0.3549], ["Ga", 0.2458, 0.9907, 0.3548], ["Ga", 0.9907, 0.7431, 0.3548], ["Ga", 0.2536, 0.5012, 0.3549], ["Ga", 0.4992, 0.2517, 0.3556], ["Ga", 0.7545, 0.0062, 0.3556], ["Ga", 0.4898, 0.7463, 0.359], ["Ga", 0.7445, 0.4968, 0.355], ["Sb", 0.125, 0.125, 0.3107], ["Sb", 0.375, 0.375, 0.3107], ["Sb", 0.125, 0.625, 0.3107], ["Sb", 0.375, 0.875, 0.3107], ["Sb", 0.625, 0.125, 0.3107], ["Sb", 0.875, 0.375, 0.3107], ["Sb", 0.625, 0.625, 0.3107], ["Sb", 0.875, 0.875, 0.3107], ["Ga", 0.0, 0.0, 0.2663], ["Ga", 0.25, 0.25, 0.2663], ["Ga", 0.0, 0.5, 0.2663], ["Ga", 0.25, 0.75, 0.2663], ["Ga", 0.5, 0.0, 0.2663], ["Ga", 0.75, 0.25, 0.2663], ["Ga", 0.5, 0.5, 0.2663], ["Ga", 0.75, 0.75, 0.2663], ["Sb", 0.125, 0.375, 0.2219], ["Sb", 0.375, 0.125, 0.2219], ["Sb", 0.125, 0.875, 0.2219], ["Sb", 0.375, 0.625, 0.2219], ["Sb", 0.625, 0.375, 0.2219], ["Sb", 0.875, 0.125, 0.2219], ["Sb", 0.625, 0.875, 0.2219], ["Sb", 0.875, 0.625, 0.2219], ["Ga", 0.0, 0.25, 0.1775], ["Ga", 0.25, 0.0, 0.1775], ["Ga", 0.0, 0.75, 0.1775], ["Ga", 0.25, 0.5, 0.1775], ["Ga", 0.5, 0.25, 0.1775], ["Ga", 0.75, 0.0, 0.1775], ["Ga", 0.5, 0.75, 0.1775], ["Ga", 0.75, 0.5, 0.1775], ["Sb", 0.125, 0.125, 0.1331], ["Sb", 0.375, 0.375, 0.1331], ["Sb", 0.125, 0.625, 0.1331], ["Sb", 0.375, 0.875, 0.1331], ["Sb", 0.625, 0.125, 0.1331], ["Sb", 0.875, 0.375, 0.1331], ["Sb", 0.625, 0.625, 0.1331], ["Sb", 0.875, 0.875, 0.1331], ["Ga", 0.9987, 0.9978, 0.0847], ["Ga", 0.2588, 0.2462, 0.088], ["Ga", 0.9981, 0.5014, 0.0899], ["Ga", 0.2474, 0.7518, 0.0875], ["Ga", 0.5051, 0.9961, 0.0893], ["Ga", 0.7585, 0.2472, 0.0865], ["Ga", 0.5007, 0.5002, 0.0903], ["Ga", 0.7556, 0.7469, 0.0858], ["Sb", 0.1255, 0.3756, 0.0476], ["Sb", 0.3994, 0.1329, 0.0445], ["Sb", 0.1294, 0.8723, 0.0389], ["Sb", 0.3733, 0.6185, 0.0458], ["Sb", 0.6319, 0.3847, 0.0471], ["Sb", 0.891, 0.1363, 0.0382], ["Sb", 0.6321, 0.8826, 0.042], ["Sb", 0.8888, 0.6192, 0.0398], ["Ga", 0.0537, 0.248, 0.9928], ["Ga", 0.2533, 0.027, 0.0053], ["Ga", 0.0454, 0.7095, 0.9926], ["Ga", 0.2374, 0.4998, 0.0013], ["Ga", 0.5344, 0.2549, 0.998], ["Ga", 0.7409, 0.032, 0.9964], ["Ga", 0.5075, 0.7391, 0.005], ["Ga", 0.7767, 0.4692, 0.9978], ["N", 0.631, 0.6609, 0.7845], ["Si", 0.2768, 0.7681, 0.6084], ["Al", 0.4703, 0.6363, 0.7153], ["Si", 0.9513, 0.3359, 0.7709], ["Al", 0.9621, 0.1424, 0.5725], ["Al", 0.3161, 0.7799, 0.7883], ["Al", 0.3226, 0.0419, 0.5578], ["N", 0.0359, 0.1776, 0.7042], ["Al", 0.9031, 0.7594, 0.6704], ["Si", 0.085, 0.1622, 0.6566], ["Si", 0.2035, 0.1116, 0.9415], ["N", 0.1664, 0.387, 0.5889], ["Al", 0.4969, 0.2867, 0.6644], ["Al", 0.7881, 0.2593, 0.8767], ["Si", 0.744, 0.2436, 0.9494], ["Si", 0.8988, 0.1673, 0.7185], ["Al", 0.4491, 0.2522, 0.5688], ["Si", 0.8312, 0.6639, 0.5145], ["Si", 0.12, 0.8138, 0.8382], ["N", 0.1284, 0.9597, 0.8382], ["N", 0.8603, 0.5991, 0.7893], ["Si", 0.1928, 0.8534, 0.5334], ["N", 0.8143, 0.2249, 0.6854], ["Al", 0.8456, 0.3973, 0.5168], ["N", 0.9751, 0.699, 0.9448], ["Si", 0.4351, 0.9422, 0.6118], ["Al", 0.1149, 0.7327, 0.7217], ["Al", 0.575, 0.0997, 0.6621], ["N", 0.0786, 0.6002, 0.4653], ["O", 0.3334, 0.5182, 0.5496], ["Si", 0.5099, 0.5882, 0.7846], ["O", 0.7444, 0.426, 0.6709], ["Al", 0.7802, 0.9833, 0.6819], ["N", 0.4969, 0.5333, 0.8284], ["Al", 0.198, 0.2605, 0.5547], ["N", 0.9486, 0.9923, 0.5748], ["O", 0.914, 0.9419, 0.8826], ["Al", 0.8704, 0.8711, 0.8386], ["N", 0.3186, 0.9242, 0.8789], ["N", 0.7323, 0.7409, 0.9282], ["Al", 0.8129, 0.1318, 0.7995], ["N", 0.7528, 0.7821, 0.8293], ["N", 0.5726, 0.7051, 0.6827], ["N", 0.8801, 0.0189, 0.7191], ["N", 0.4062, 0.2982, 0.6202], ["Al", 0.0376, 0.3233, 0.513], ["Al", 0.2365, 0.9499, 0.7493], ["Si", 0.6324, 0.8298, 0.8504], ["O", 0.2724, 0.2176, 0.9196], ["N", 0.524, 0.5857, 0.5949], ["N", 0.8776, 0.2195, 0.7631], ["Si", 0.2026, 0.4781, 0.5509], ["Si", 0.6105, 0.0061, 0.7413], ["O", 0.6607, 0.1741, 0.978], ["N", 0.4794, 0.3344, 0.9571], ["O", 0.1777, 0.6319, 0.9783], ["Al", 0.0479, 0.9101, 0.61], ["O", 0.0315, 0.646, 0.7481], ["N", 0.5427, 0.8697, 0.812], ["O", 0.2864, 0.5005, 0.8367], ["O", 0.8147, 0.2035, 0.5871], ["Al", 0.6412, 0.0605, 0.8358], ["Al", 0.727, 0.4612, 0.8967], ["N", 0.2432, 0.7514, 0.8334], ["Al", 0.8043, 0.9559, 0.7623], ["Si", 0.2665, 0.0006, 0.8397], ["N", 0.6763, 0.9477, 0.8734], ["N", 0.0984, 0.0073, 0.7524], ["Si", 0.2636, 0.5876, 0.6624], ["Al", 0.9944, 0.661, 0.7972], ["N", 0.8782, 0.6122, 0.685], ["Al", 0.8342, 0.9358, 0.602], ["N", 0.2853, 0.7951, 0.562], ["Al", 0.2483, 0.6006, 0.9332], ["Al", 0.1317, 0.162, 0.7475], ["Al", 0.0591, 0.9563, 0.8901], ["N", 0.5379, 0.5225, 0.5089], ["Al", 0.4258, 0.8167, 0.5536], ["Si", 0.2694, 0.7921, 0.8809], ["O", 0.1256, 0.121, 0.4569], ["Si", 0.6632, 0.7934, 0.6976], ["N", 0.4279, 0.3358, 0.883], ["Al", 0.1325, 0.4098, 0.916], ["Al", 0.0235, 0.977, 0.7051], ["O", 0.2544, 0.4593, 0.663], ["N", 0.3237, 0.1883, 0.5554], ["O", 0.5014, 0.0761, 0.8254], ["O", 0.3926, 0.6184, 0.6722], ["Al", 0.3447, 0.202, 0.7937], ["N", 0.3219, 0.0203, 0.6165], ["O", 0.1866, 0.653, 0.6904], ["Al", 0.8527, 0.1803, 0.6367], ["N", 0.644, 0.8559, 0.7417], ["N", 0.9188, 0.6336, 0.8792], ["N", 0.5192, 0.6701, 0.9581], ["N", 0.7164, 0.3093, 0.5053], ["Si", 0.1636, 0.5123, 0.8504], ["Al", 0.6563, 0.877, 0.9274], ["Si", 0.0734, 0.663, 0.5093], ["N", 0.4616, 0.9585, 0.5613], ["O", 0.082, 0.5779, 0.8227], ["N", 0.4162, 0.8044, 0.6197], ["O", 0.9294, 0.8309, 0.6247], ["O", 0.8094, 0.5366, 0.5225], ["N", 0.6502, 0.0314, 0.6969], ["Si", 0.6986, 0.304, 0.6828], ["Al", 0.3478, 0.3378, 0.9341], ["Al", 0.1104, 0.0677, 0.5056], ["N", 0.8879, 0.9893, 0.8037], ["N", 0.5809, 0.5061, 0.9051], ["N", 0.7396, 0.1675, 0.842], ["N", 0.2571, 0.4496, 0.947], ["N", 0.1695, 0.1518, 0.9871], ["N", 0.4255, 0.3227, 0.7925], ["N", 0.4765, 0.025, 0.7501], ["N", 0.9932, 0.9794, 0.4934], ["Al", 0.3743, 0.1878, 0.8797], ["O", 0.9274, 0.4529, 0.6293], ["N", 0.8382, 0.1703, 0.9189], ["Al", 0.3383, 0.1608, 0.6371], ["O", 0.714, 0.9281, 0.5761], ["N", 0.0304, 0.321, 0.9403], ["O", 0.9485, 0.3659, 0.5535], ["Al", 0.2282, 0.9649, 0.656], ["O", 0.257, 0.6403, 0.6186], ["O", 0.5077, 0.3012, 0.522], ["Si", 0.6413, 0.5161, 0.5996], ["Si", 0.0386, 0.6725, 0.9014], ["N", 0.7182, 0.5575, 0.8496], ["N", 0.9427, 0.3905, 0.8148], ["Al", 0.9925, 0.1908, 0.9094], ["Si", 0.5814, 0.5834, 0.8626], ["N", 0.8184, 0.336, 0.9747], ["Al", 0.5909, 0.6668, 0.4981], ["Si", 0.4717, 0.7452, 0.9189], ["N", 0.4966, 0.8794, 0.9301], ["Al", 0.8822, 0.5037, 0.8449], ["O", 0.5881, 0.6504, 0.4469], ["N", 0.8562, 0.3959, 0.8842], ["Si", 0.4552, 0.5805, 0.5464], ["N", 0.299, 0.9725, 0.7014], ["N", 0.5789, 0.3199, 0.7088], ["N", 0.4864, 0.5155, 0.7446], ["N", 0.0895, 0.0778, 0.9163], ["Si", 0.5691, 0.7819, 0.7752], ["N", 0.0833, 0.0153, 0.6537], ["N", 0.3243, 0.9389, 0.7966], ["N", 0.3355, 0.7099, 0.9122], ["O", 0.9461, 0.4225, 0.736], ["O", 0.0791, 0.267, 0.7846], ["Si", 0.0404, 0.3099, 0.8349], ["Al", 0.2563, 0.3516, 0.6314], ["Al", 0.97, 0.8873, 0.5324], ["Al", 0.799, 0.022, 0.9043], ["O", 0.0164, 0.8245, 0.6998], ["O", 0.1854, 0.8413, 0.6317], ["N", 0.2963, 0.0086, 0.9518], ["N", 0.4422, 0.7182, 0.764], ["O", 0.7431, 0.5721, 0.6205], ["Al", 0.0063, 0.3655, 0.6018], ["N", 0.5933, 0.1601, 0.5619], ["N", 0.0024, 0.8047, 0.8131], ["Al", 0.898, 0.3983, 0.9355], ["N", 0.4797, 0.7079, 0.5287], ["N", 0.948, 0.726, 0.5225], ["Si", 0.7483, 0.6494, 0.812], ["Al", 0.6108, 0.4063, 0.5255], ["N", 0.6333, 0.2347, 0.6426], ["N", 0.072, 0.1892, 0.5368], ["N", 0.9959, 0.2146, 0.6213], ["Al", 0.0307, 0.961, 0.7961], ["Si", 0.8326, 0.5151, 0.6534], ["N", 0.7262, 0.7302, 0.4967], ["N", 0.943, 0.3741, 0.4775], ["N", 0.1263, 0.3812, 0.8631], ["N", 0.2849, 0.15, 0.7484], ["Si", 0.5404, 0.3659, 0.914], ["Si", 0.6101, 0.2082, 0.5147], ["Al", 0.9158, 0.5625, 0.7353], ["N", 0.7754, 0.8347, 0.6772], ["Si", 0.8481, 0.6668, 0.9241], ["N", 0.2082, 0.2181, 0.6488], ["Si", 0.3752, 0.0806, 0.718], ["N", 0.1141, 0.7987, 0.8892], ["N", 0.6194, 0.1354, 0.4739], ["N", 0.5565, 0.7221, 0.8757], ["Si", 0.46, 0.979, 0.7976], ["N", 0.2934, 0.1366, 0.8382], ["Al", 0.6477, 0.6209, 0.9392], ["O", 0.2104, 0.8014, 0.7524], ["O", 0.8183, 0.0386, 0.638], ["O", 0.9909, 0.2066, 0.858], ["N", 0.6526, 0.3984, 0.5771], ["O", 0.1788, 0.3778, 0.5177], ["N", 0.4371, 0.1473, 0.6788], ["Al", 0.5007, 0.3711, 0.7505], ["Al", 0.4906, 0.682, 0.6383], ["N", 0.1372, 0.57, 0.8979], ["Al", 0.6025, 0.0111, 0.5735], ["N", 0.7896, 0.5385, 0.9423], ["N", 0.1611, 0.7666, 0.4976], ["Al", 0.4034, 0.4162, 0.8348], ["O", 0.0852, 0.8474, 0.563], ["O", 0.5499, 0.0025, 0.6248], ["N", 0.7483, 0.9706, 0.9496], ["N", 0.224, 0.9854, 0.5249], ["N", 0.6926, 0.0446, 0.7786], ["Al", 0.6814, 0.255, 0.5919], ["O", 0.1184, 0.5775, 0.5439], ["O", 0.4508, 0.0893, 0.9035], ["N", 0.6701, 0.3113, 0.9114], ["Si", 0.3978, 0.9762, 0.9189]]}, "definitions": "The barrier for holes is the channel's valence edge less the insulator's, and that for electrons is the insulator's conduction edge less the channel's. By our own rule, the glass's valence edge passes over one filled level for every 20 anions, which in oxides usually puts it 0.2 to 0.7 eV under the highest, and with nitrogen can put it further. Its conduction edge passes over up to as many empty levels that are spread over fewer than ten atoms.", "run_times": ["r²SCAN and HSE06 on the channel's crystal in our DFT code (8 atoms): 64 s on 16 vCPUs (AMD EPYC).", "melt, quench and vibrations of the glass with PET-MAD, 6 runs (131 atoms): 1,250 to 4,583 s each on 4 vCPUs (AMD EPYC, Intel Xeon).", "r²SCAN relaxation of the glass in our DFT code, 6 runs (131 atoms): 103 to 404 s each on 16 vCPUs (AMD EPYC, Intel Xeon).", "levels of the glass in our DFT code, once with HSE06 and twice with dielectric-dependent PBE0, 6 runs (131 atoms): 139 to 274 s each on 16 vCPUs (AMD EPYC).", "melt and quench of the insulator on the channel with PET-MAD, 10 runs (300 atoms): 1,327 to 4,661 s each on 16 vCPUs (AMD EPYC).", "r²SCAN relaxation of the stack in our DFT code, 10 runs (300 atoms): 220 to 861 s each on 16 vCPUs (AMD EPYC, Intel Xeon)."]}